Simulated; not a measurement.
{"formula": "RhGa", "space_group": "Pm-3m", "property": "relaxed structure and ground state", "method": {"name": "MS2", "program": "VASP 6.6.1", "in_general": "The crystal is relaxed with density functional theory in VASP, a plane-wave PAW code, using MS2, a meta-GGA functional, with spin. DFT starts from a learned potential's guess (PET-MAD or PET-OMat) where that lies near the starting structure, and from the starting structure too where the guess goes far. A few collinear magnetic orders are tried wherever a moment survives, and the relaxation keeps the starting symmetry unless such an order lowers it. All this is at 0 K, for perfectly ordered crystals, without zero-point energy, spin–orbit coupling, a Hubbard U or long-range dispersion forces. VASP gives the energies, forces and stresses, and our own optimiser moves the atoms and the cell, with the stress corrected for the finite cutoff. In our tests, runs on one structure settled in states up to 0.17 eV per atom apart, and volumes were up to 8% too small."}, "structure": {"cell": {"a": 2.995}, "sites": [["Rh", "1a", 0, 0, 0], ["Ga", "1b", 0.5, 0.5, 0.5]], "relaxed_in": "MS2", "starting_structure": "a measured one from the Crystallography Open Database", "before_relaxation": {"space_group": "Pm-3m", "cell": {"a": 3.003}, "sites": [["Rh", "1a", 0, 0, 0], ["Ga", "1b", 0.5, 0.5, 0.5]]}}, "values": {"volume_Å3_per_atom": 13.44, "density_g_per_cm3": 10.67, "formation_energy_eV_per_atom": -0.734, "band_gap_eV": 0.0, "magnetic_order": "none"}, "measured": ["Measured at an unlisted temperature: a = 3.003 Å (Schulz et al., Journal of Phase Equilibria, 1991; COD 1540930). The relaxed volume is 0.8% smaller."], "notes_on_the_results": {"notes": ["Relaxed RhGa: space group Pm-3m, 2 atoms in the primitive cell, 13.44 Å³ per atom, 10.67 g/cm³", "Neighbours: Rh has 8 Ga at 2.59 Å and 6 Rh at 3.00 Å. Ga has 8 Rh at 2.59 Å and 6 Ga at 3.00 Å.", "Formation energy: −0.734 eV per atom, from fcc Rh (space group Fm-3m) and α-Ga (space group Cmce).", "Magnetism: no moments. No lower state came from starting with parallel spins.", "Band gap (MS2): none, so it is a metal. Its electrons could fill whole bands, but these overlap the next by at least 0.98 eV. The density of states at the Fermi level, averaged over about 0.1 eV, is 0.29 per eV per atom."]}, "run_times": {"this_calculation": ["VASP, MS2 single point, 3 runs (2 atoms, light settings): from 26 s (1,458 k-points) to 45 s (1,458 k-points, spin-polarised) on 4 vCPUs (Intel Xeon), summing to 98 s.", "The learned potential PET-OMat, finite-difference Hessian to precondition DFT's relaxation, 2 runs (2 atoms): 7 to 13 s each on 4 vCPUs.", "VASP, MS2 relaxation, 2 runs (2 atoms, 3 steps): 1.9 min (13×13×13 k-mesh) and 2.8 min (4,000 k-points) on 4 vCPUs (Intel Xeon).", "VASP, MS2 single point with band energies (2 atoms, 1,458 k-points, bands at 146 k-points): 77 s on 4 vCPUs (Intel Xeon).", "Together these used 32 vCPU-minutes."]}}